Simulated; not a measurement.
{"material": "amorphous Ge₄₉Te₅₁", "family": "selector and phase-change alloys", "design": {"base": "Te", "second": "Ge", "second_percent": 49, "third": null, "third_percent": 0, "fourth": null, "fourth_percent": 0}, "nominal_atomic_percent": {"Ge": 49.0, "Te": 51.0}, "method": "One cell of this glass, which learned potentials quenched from the melt and DFT then relaxed. One cell's values scatter about the glass's. The melts were cooled under a load, which was chosen to bring six trial glasses near their measured densities. So fast a quench leaves more disorder than a real glass has, and the composition may really crystallise or unmix. VASP then calculated the cells in r²SCAN+rVV10 at one k-point, without spin. A cell counts as relaxed if no force is over 0.15 eV/Å. A learned potential proposes how the ions follow a strain or a field, and directions in which it slides are pinned. That can leave one cell's modulus a fifth too high. The moduli are Voigt's averages, an upper bound. Neighbours are counted within 0.4 Å of the sum of their covalent radii but not across four-membered rings, and their means are over the atoms. The mean bond length averages each kind of bond's median. The formation energy is from the elements' crystals and molecules, whose runs had their own cutoff and k-meshes, with no correction. The electrons' responses are plain r²SCAN's. The spectrum is of independent electrons on a finer mesh, with the empty bands raised by HSE06's shift. Tauc's line is fitted where α is 100,000 to 400,000 per cm. The index is at 1550 nm, from that spectrum alone. The index leaves out the defects' absorption, below the Tauc gap or under 0.25 eV in r²SCAN. A nearly gapless cell's index can be a fifth from the others'.", "check_against_measurements": {"summary": "Against measurements on chalcogenide films and glasses, this method's mean error, and its root-mean-square error in a change, were: density 3% low and 4% (32 cases, and 1 with no value); Young's modulus 14% low and 20% (32 cases); index 7% high and 11% (18 cases); dielectric constant κ 4% high and 24% (8 cases, and 2 with no value); Tauc gap 22% low and 29% (27 cases). Over amorphous materials of all sorts, they were 1% high and 2% for 50 bond lengths, and 1% high and 13% for 53 coordination numbers. Between like materials the Tauc gap did no better than predicting no change. There were too few cases to judge dielectric constant κ. No formation energy or thermal conductivity was compared.", "properties": {"density": {"bar": "met", "least_change_taken_as_resolved": "10%"}, "Young's modulus": {"bar": "missed, with an error in a change of 20%, against a bar of 13% and 44% for predicting no change", "least_change_taken_as_resolved": "22%"}, "refractive index": {"bar": "missed, with an error in a change of 11%, against a bar of 3.5% and 22% for predicting no change", "least_change_taken_as_resolved": "13%"}, "mean bond length": {"bar": "missed, with an error in a change of 2.7% among films, against a bar of 2% and 22% for predicting no change", "least_change_taken_as_resolved": "4%"}, "mean coordination number": {"bar": "missed, with an error in a change of 13% (15% among films), against a bar of 10% and 69% for predicting no change", "least_change_taken_as_resolved": "17%"}}, "failed": {"Tauc gap, between like materials": "an error in a change of 29%, against a bar of 9% and 24% for predicting no change"}}, "atoms_in_the_cell": {"Ge": 49, "Te": 51}, "density_g_per_cm3": 5.452, "youngs_modulus_gpa": 26.89, "mean_coordination": 2.94, "mean_bond_length_angstrom": 2.69, "formation_energy_ev_per_atom": 0.069, "refractive_index": 4.548, "tauc_gap_ev": 0.427, "bulk_modulus_gpa": 21.634, "shear_modulus_gpa": 10.399, "hse06_gap_between_levels_at_gamma_ev": 0.395, "failures": ["It gave no response to a field. Its gap in r²SCAN is under 0.25 eV, which is too narrow for a finite field."], "structure_from_the_learned_potential": {"cubic_cell_side_angstrom": 14.567, "positions_angstrom": {"Ge": [[2.925, 10.584, 12.757], [9.513, 3.485, 6.152], [10.082, 5.876, 10.344], [13.73, 8.923, 3.76], [4.463, 0.924, 1.765], [4.98, 9.116, 9.886], [13.256, 13.188, 10.834], [6.465, 2.277, 11.1], [6.918, 13.266, 4.059], [13.701, 1.661, 8.076], [2.605, 3.997, 6.737], [8.406, 8.953, 4.186], [13.923, 2.535, 5.574], [9.049, 13.429, 10.96], [7.28, 6.267, 1.048], [1.841, 10.627, 9.11], [12.278, 6.24, 7.568], [6.94, 9.749, 11.87], [10.426, 0.249, 4.025], [10.181, 1.208, 10.229], [13.28, 0.617, 1.959], [10.993, 11.532, 5.064], [2.482, 7.707, 3.008], [5.604, 6.306, 6.606], [13.34, 8.561, 10.475], [7.326, 0.54, 7.056], [13.071, 12.486, 8.454], [12.791, 5.073, 11.641], [5.729, 13.309, 13.315], [14.158, 11.079, 2.475], [10.271, 5.686, 3.054], [9.884, 4.457, 13.577], [4.66, 13.358, 3.003], [4.934, 6.825, 2.093], [5.284, 1.859, 13.292], [3.989, 12.499, 6.951], [6.522, 10.202, 1.123], [2.509, 13.097, 9.332], [8.001, 6.12, 13.228], [3.867, 3.319, 1.929], [1.367, 2.807, 8.626], [12.16, 12.649, 14.561], [1.39, 3.421, 2.115], [7.745, 6.069, 9.433], [10.778, 12.394, 7.429], [1.04, 5.603, 3.222], [14.514, 7.344, 0.133], [0.39, 4.242, 12.736], [4.735, 3.71, 9.631]], "Te": [[11.848, 10.438, 1.285], [6.709, 12.437, 6.529], [3.027, 0.716, 14.106], [5.694, 9.021, 3.512], [6.726, 14.452, 9.999], [6.853, 4.121, 7.831], [1.983, 8.772, 10.97], [10.899, 8.048, 9.071], [6.822, 0.773, 0.604], [8.946, 11.737, 3.196], [7.481, 1.218, 4.186], [6.045, 5.925, 11.435], [8.985, 6.006, 5.376], [10.995, 3.943, 8.451], [7.071, 8.208, 8.048], [2.834, 12.392, 4.5], [12.837, 13.245, 4.349], [10.784, 0.142, 0.752], [3.692, 1.482, 8.286], [4.583, 11.776, 10.941], [11.546, 8.971, 5.265], [9.242, 11.37, 9.27], [8.846, 2.229, 12.428], [9.143, 8.277, 12.403], [1.279, 8.576, 5.229], [5.199, 8.794, 13.738], [0.06, 13.369, 0.434], [12.455, 7.336, 13.119], [1.342, 9.373, 1.014], [4.674, 4.836, 3.912], [11.692, 11.663, 12.179], [4.929, 4.282, 14.295], [11.629, 2.805, 4.172], [1.124, 13.038, 11.682], [0.191, 5.102, 5.686], [13.276, 6.527, 2.359], [14.04, 10.098, 8.003], [9.251, 7.985, 1.802], [0.387, 13.92, 7.423], [8.662, 4.004, 1.526], [10.092, 0.294, 6.986], [1.978, 5.961, 13.956], [12.681, 1.132, 11.197], [3.431, 6.036, 8.26], [8.102, 11.955, 13.184], [1.19, 1.497, 3.882], [3.741, 9.805, 7.414], [14.235, 6.108, 9.539], [2.034, 2.847, 11.22], [4.43, 11.9, 0.844], [14.033, 2.987, 0.391]]}}, "structure_relaxed_by_dft": {"cubic_cell_side_angstrom": 14.528, "positions_angstrom": {"Ge": [[3.1, 10.434, 12.831], [9.721, 3.283, 6.11], [10.073, 6.248, 10.668], [13.629, 8.928, 3.742], [4.357, 0.905, 1.804], [4.928, 9.013, 9.826], [13.189, 13.148, 10.743], [6.421, 2.469, 11.151], [6.846, 13.445, 4.111], [13.59, 1.734, 8.041], [2.55, 3.933, 6.374], [8.509, 8.284, 4.505], [13.81, 2.582, 5.485], [8.886, 13.446, 10.91], [7.333, 6.051, 1.257], [1.881, 10.556, 9.125], [12.3, 6.491, 7.461], [6.992, 9.776, 11.832], [10.28, 0.083, 3.475], [9.992, 1.202, 10.167], [13.306, 0.858, 1.836], [10.743, 11.403, 5.061], [2.463, 7.723, 2.964], [5.722, 6.068, 6.639], [13.307, 8.725, 10.42], [7.287, 0.62, 7.122], [12.984, 12.371, 8.39], [12.771, 5.208, 11.441], [5.651, 13.219, 13.379], [14.043, 11.199, 2.593], [10.404, 5.569, 3.015], [9.972, 4.465, 13.248], [4.603, 13.316, 3.076], [4.853, 6.866, 2.249], [5.153, 1.971, 13.302], [3.97, 12.452, 6.998], [6.741, 10.03, 1.385], [2.447, 13.049, 9.487], [7.925, 6.011, 13.315], [3.812, 3.319, 2.035], [1.401, 2.782, 8.483], [12.169, 12.604, 14.495], [1.317, 3.458, 1.964], [7.807, 6.082, 9.489], [10.605, 12.293, 7.461], [0.985, 5.628, 3.111], [0.113, 7.423, 0.037], [0.443, 4.33, 12.538], [4.619, 3.536, 9.465]], "Te": [[11.818, 10.437, 1.317], [6.702, 12.458, 6.526], [2.935, 0.712, 14.107], [5.796, 8.904, 3.767], [6.562, 0.009, 10.042], [7.003, 3.992, 7.982], [2.126, 8.648, 10.99], [10.885, 8.214, 9.082], [6.717, 0.719, 0.582], [8.789, 11.956, 3.11], [7.359, 1.433, 4.308], [6.01, 5.934, 11.418], [8.434, 5.506, 4.879], [11.254, 4.104, 8.202], [7.132, 8.078, 7.891], [2.792, 12.331, 4.562], [12.566, 13.187, 4.388], [10.791, 0.244, 0.673], [3.642, 1.376, 8.041], [4.675, 11.651, 10.839], [11.501, 8.845, 5.348], [9.006, 11.322, 9.328], [8.751, 2.172, 12.524], [9.183, 8.183, 12.517], [1.264, 8.566, 5.193], [5.33, 8.73, 13.782], [0.071, 13.398, 0.49], [12.545, 7.433, 13.006], [1.44, 9.465, 1.051], [4.513, 4.847, 4.091], [11.603, 11.654, 12.127], [5.05, 4.308, 14.481], [11.577, 2.754, 4.021], [1.008, 12.809, 11.761], [0.123, 5.145, 5.583], [13.252, 6.615, 2.178], [14.076, 10.026, 7.902], [9.272, 7.927, 1.875], [0.345, 13.89, 7.449], [9.047, 3.91, 1.313], [10.061, 0.317, 7.205], [2.099, 5.892, 13.896], [12.556, 1.156, 11.055], [3.42, 5.802, 8.141], [8.122, 11.992, 13.192], [1.133, 1.547, 3.794], [3.76, 9.692, 7.396], [14.271, 6.333, 9.383], [1.994, 2.724, 11.097], [4.602, 11.749, 0.995], [13.885, 3.075, 0.204]]}}, "run_times": ["melt and quench on a learned NEP in LAMMPS, and an anneal on PET-MAD-S 1.6, 6 runs (100 atoms): 895 to 1,823 s each on 4 vCPUs (AMD EPYC).", "r²SCAN+rVV10 relaxation in VASP, 5 runs (100 atoms): 539 to 1,268 s each on 16 vCPUs (AMD EPYC, Intel Xeon).", "r²SCAN response to a field in VASP, 2 runs (100 atoms): 1,639 to 1,883 s each on 16 vCPUs (Intel Xeon).", "r²SCAN+rVV10 force constants in VASP, 2 runs (100 atoms): 369 to 578 s each on 16 vCPUs (AMD EPYC, Intel Xeon).", "r²SCAN+rVV10 elastic constants in VASP, 5 runs (100 atoms): 666 to 1,557 s each on 16 vCPUs (AMD EPYC, Intel Xeon).", "HSE06 levels in VASP, 4 runs (100 atoms): 142 to 271 s each on 16 vCPUs (AMD EPYC, Intel Xeon).", "r²SCAN optical spectrum in VASP, 4 runs (100 atoms): 361 to 577 s each on 16 vCPUs (AMD EPYC, Intel Xeon).", "r²SCAN response to a field in VASP, with no result, 2 runs: 49 to 136 s each on 16 vCPUs (AMD EPYC, Intel Xeon)."]}